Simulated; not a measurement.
{"series": "Guests put into the same voids of amorphous W₂C, in which only the guest changes", "guest": "Ag", "host": "amorphous W₂C", "what": "One extra Ag atom, put in turn into each cell's roomiest void and the roomiest that lies 4.5 Å or more from that, and the lowest way that was found out of the place in which it comes to rest. That can be the site of a host atom, which it has pushed away. These are single hops, often uphill or with neighbours moving too, and not a path across the film.", "method": "Plane-wave PAW DFT in our DFT code, in neutral cells at the host's own lattice, with a Gaussian smearing of 0.1 eV and no vibrational terms. r²SCAN relaxed the atoms to about 0.025 eV/Å, and ran climbing-image elastic bands to 0.06, at the one k-point (¼, ¼, ¼) and without the program's default test that a top has only one unstable direction. Its energies are single points with a search for lower electronic states, on a shifted 2×2×2 mesh, with a smooth cutoff centred on 510 eV, and are extrapolated to no smearing. PBEsol and RPBE have the same structures, scaled to the host's volume in that functional, with no relaxation or search of their own, so a very low barrier can come out negative. They start from r²SCAN's state, or for a foreign guest from V to Ni afresh, with a moment on it.", "search": "The learned potential PET-MAD-S 1.6 let the guest fall, up to six times, to any lower state that it found within 2 Å or behind a barrier under 0.3 eV. It then pulled it in up to 16 directions until it rested in a well 2 Å or more away, and relaxed up to six of those paths. r²SCAN ran up to four of the lowest. From r²SCAN's start, another learned potential then made bands to up to 32 points around the guest, and r²SCAN ran up to three of the lowest. Where r²SCAN met a lower start, both searches proposed again from there, for up to six rounds in all. r²SCAN's lowest band from the last start that moves the guest 1.8 Å or more is given, with any that ends in a well preferred. In 4 of the voids a like guest's result pointed to a much lower path or site, so its path, or its whole structure with this guest in its place, was tried too, with more rounds from any lower start. ", "definitions": "The solution energy is the cell's with the guest, less the host's and that of an atom of the guest's element. Where the host relaxed to a lower state once the guest was taken out, that state is the reference (host_settled_by_eV). The barrier is the path's top over its start, and the top over the element is the sum of those two. Any settling of the glass along the path counts in its top and end. Where the guest's resting place includes the chief moves of a still lower state, which the same cell reached once a guest was taken out in another run, that one is the reference (host_settled_in_another_run_by_eV). An element's reference is its crystal, relaxed in each functional: face-centred cubic Ag. A rate is (kT/h) exp(−barrier/kT), with that prefactor assumed, for a guest that is already at the start. It ignores the hop back, and so is no rate of diffusion. Neighbours lie within 0.45 Å of the sum of the two covalent radii. Charges and volumes are Bader's, and are null where the program warned of unstable basins at or beside the guest, and for Be, whose charges proved erratic. Moments are Hirshfeld's, and in a host that is otherwise no magnet a small one on the cell alone may be an artefact. atoms_near lists those within 3.6 Å of the guest, by their x, y and z from it in Å. band is at the one k-point, and gives each image's distance of the guest from its start in Å, and its energy in eV. Of the other bands, an unfinished one was usually stopped as too high, so its top is no saddle, and one to no well ends under 0.05 eV below its top. band's_warnings are the program's own codes. estimated_change_at_a_relaxed_volume_eV comes from the pressures and the bulk modulus, and isn't included in any value.", "lab_check": "This missed its check. It rests on three loose measurements of Cu's activation energy, with a mark of 25% on average. The last probably includes the energy of solution, and our mean top over the element is 58% under it. We found no value that we could use for amorphous Ta–N, Ta–Si–N, Ti–Si–N, W–N or a carbide. In 32 scored cases in metallic glasses the same barrier was on average 53% off, and too low in all. So these single hops' barriers and rates shouldn't be taken for those of long-range diffusion. No solution energy was checked.", "known_errors": "Sites differ, so in nitrides and carbides a case's mean solution energy has a standard error of about 0.24 eV (34% of its typical size), and its mean barrier one of 0.23 eV (18%). In other hosts those are 0.16 eV (26%) and 0.18 eV (16%). A missed path leaves a barrier too high, and a missed site leaves a solution energy too high and usually its barrier too low. A settling of the glass that no run exposed counts as binding, and leaves a solution energy too low. The later rounds of the search lowered the first round's top by over 0.1 eV in 161 of 791 voids. In 5% of hops the motion across the top is chiefly the host's, so the barrier of the guest's own step may differ. In 15 cases, a search twice as hard from another seed moved 90 solution energies by a mean of 0.24 eV (31% of their mean size): 22 down and 14 up by over 0.1 eV, and at worst by 2.0. It moved 88 barriers by a mean of 0.29 eV (22% of their mean size): 22 down and 24 up by over 0.1 eV, and at worst by 2.5. It moved those 15 cases' mean barriers by a mean of 0.16 eV (12% of their mean size). Going from the one k-point to the mesh moved 1309 barriers of voids and vacancies by a mean of 0.05 eV (5% of their mean size), and a 3×3×3 mesh then moved 16 voids' barriers by a mean of 0.02 eV (1% of their mean size). VASP's r²SCAN, on the same structures, differed from 23 barriers by a mean of 0.005 eV (0.5% of their mean size). The test of a top's order left 13 voids' barriers unchanged, 12 of them in metallic glasses. Three more, in trial cells of nitrides, gave no comparison, as the repeat found a lower start. No larger cell was tried.", "the_host": {"cells": "3 periodic cells with no surface, chosen from four or five for a low energy and no strong Bragg peak, though so small a cell can be partly ordered or demixed. Learned potentials quenched them from the melt (NEP89, under 1 GPa, at about 200 and 800 K/ps). The learned PET-MAD-S 1.6 annealed each briefly and kept whichever of 510 or more local disturbances, swaps of unlike atoms among them, lowered it, and r²SCAN relaxed it to about zero stress. Such a glass can still settle further, and a deposited film can be more porous, less pure or crystalline.", "atoms_in_a_cell": {"C": 36, "W": 72}, "in_r²SCAN_without_spin": {"density_g_cm3": 16.52, "one_cell's_rough_bulk_modulus_GPa": 310, "states_at_the_Fermi_level_per_eV_and_atom": 0.44, "mean_Bader_charges_e": {"C": -1.6, "W": 0.8}}}, "over_the_voids": {"solution_energy_eV": {"count": 6, "mean": {"r²SCAN": 2.55, "PBEsol": 2.25, "RPBE": 2.52}, "r²SCAN's_range": [1.7, 3.38], "r²SCAN's_standard_error": 0.25, "methods'_agreement_beyond_0.05_eV": {"on_each_member's_sign": {"agree": 6, "disagree": 0}, "on_each_pair's_order": {"agree": 14, "disagree": 1}}}, "barrier_eV": {"count": 6, "mean": {"r²SCAN": 2.25, "PBEsol": 2.28, "RPBE": 2.13}, "r²SCAN's_range": [0.89], "r²SCAN's_standard_error": 0.56, "methods'_agreement_beyond_0.05_eV": {"on_each_member's_sign": {"agree": 6, "disagree": 0}, "on_each_pair's_order": {"agree": 15, "disagree": 0}}}, "top_over_the_element_eV": {"count": 6, "mean": {"r²SCAN": 4.79, "PBEsol": 4.53, "RPBE": 4.65}, "r²SCAN's_range": [3.62], "r²SCAN's_standard_error": 0.55, "methods'_agreement_beyond_0.05_eV": {"on_each_member's_sign": {"agree": 6, "disagree": 0}, "on_each_pair's_order": {"agree": 14, "disagree": 0, "too_close_to_tell": 1}}}}, "voids": [{"cell": 1, "doubts": ["Some of these results are doubtful; see the notes after them."], "solution_energy_eV": {"r²SCAN": 3.38, "PBEsol": 2.94, "RPBE": 3.3}, "barrier_eV": {"r²SCAN": 1.08, "PBEsol": 1.13, "RPBE": 1.01}, "top_over_the_element_eV": {"r²SCAN": 4.46, "PBEsol": 4.08, "RPBE": 4.31}, "end_over_start_eV": {"r²SCAN": 0.52, "PBEsol": 0.74, "RPBE": 0.51}, "log10_of_the_hop's_rate_per_s": {"100 °C": {"r²SCAN": -1.6, "PBEsol": -2.4, "RPBE": -0.7, "spread": 1.7}, "400 °C": {"r²SCAN": 5.1, "PBEsol": 4.7, "RPBE": 5.6, "spread": 0.9}}, "host_settled_by_eV": {"r²SCAN": 0.71}, "in_r²SCAN": {"start's_distance_from_the_void_Å": 0.2, "at_the_start": {"neighbours": {"C": {"count": 3, "shortest_Å": 2.31, "mean_Å": 2.45}, "W": {"count": 10, "shortest_Å": 2.53, "mean_Å": 2.81}}, "charge_e": -0.28, "volume_Å³": 13.9, "moment_μB": 0.0, "atoms_near": "C 1.96 -1.21 -0.12; C -2.18 0.09 -1.08; W -0.54 0.06 -2.47; C 1.23 2.27 0.12; W 2.39 0.65 0.75; W 0.92 -1.80 1.63; W -1.67 2.00 -0.15; W -2.06 -1.75 -0.12; W -1.63 -0.40 2.15; W 0.36 2.01 2.00; C 1.52 0.14 2.56; W 0.88 -2.70 -1.17; W 1.31 2.00 -1.94; C -1.72 1.70 2.01; W 2.58 -0.62 -2.00; C -1.02 -2.54 1.90"}, "host_atoms_displaced_over_1_Å_at_the_start": {"C": 1}, "rise_in_the_cell's_pressure_on_insertion_GPa": 2.7, "estimated_change_at_a_relaxed_volume_eV": {"solution_energy": -0.11, "barrier": 0.0}, "at_the_top": {"neighbours": {"C": {"count": 3, "shortest_Å": 2.09, "mean_Å": 2.3}, "W": {"count": 9, "shortest_Å": 2.69, "mean_Å": 2.95}}, "charge_e": 0.08, "volume_Å³": 14.9, "moment_μB": 0.0, "atoms_near": "C -1.12 1.54 -0.86; C 0.35 -2.08 -0.64; C 0.16 -0.93 2.41; W -0.64 1.12 2.36; W 0.73 1.65 -2.10; W 2.35 -1.38 -0.65; W 2.03 -0.10 2.00; C -2.38 -1.31 1.01; W -0.08 -1.32 -2.68; C 2.96 0.39 0.19; W -3.00 -0.21 -0.57; W -0.04 3.08 0.18; W -1.64 -2.63 -0.46; W 0.83 -2.78 1.32"}, "moving_most_across_the_top": "W, 3.1 Å from the guest", "at_the_end": {"neighbours": {"C": {"count": 3, "shortest_Å": 2.08, "mean_Å": 2.3}, "W": {"count": 11, "shortest_Å": 2.74, "mean_Å": 3.13}}, "charge_e": 0.2, "volume_Å³": 15.2, "moment_μB": 0.0}, "jump_Å": 2.17, "neighbours_left_behind": 6, "other_atoms_that_moved_over_1_Å": ["W 2.8"], "band": [[0.0, 0.0], [0.0, -0.02], [0.1, 0.28], [0.5, 0.55], [0.8, 0.65], [1.4, 0.77], [1.8, 0.92], [2.0], [2.1, 0.81], [2.2, 0.82], [2.2, 0.72]], "band's_warnings": ["neb_end_point"], "other_bands'_tops_eV": ["1.38", "1.80", "2.29", "2.30", "2.30", "2.08 (unfinished)", "2.30 (unfinished)", "2.56 (unfinished)"], "moved_with_spin": false, "rise_in_the_cell's_pressure_from_start_to_top_GPa": -0.01}, "notes_on_the_results": {"doubts": ["The host settled by 0.7 eV around this guest, so its cell is no longer quite the one that other guests met."]}}, {"cell": 1, "solution_energy_eV": {"r²SCAN": 3.0, "PBEsol": 2.6, "RPBE": 2.95}, "barrier_eV": {"r²SCAN": 3.26, "PBEsol": 3.01, "RPBE": 3.0}, "top_over_the_element_eV": {"r²SCAN": 6.26, "PBEsol": 5.62, "RPBE": 5.95}, "end_over_start_eV": {"r²SCAN": 2.0, "PBEsol": 1.87, "RPBE": 1.79}, "log10_of_the_hop's_rate_per_s": {"100 °C": {"r²SCAN": -31.1, "PBEsol": -27.8, "RPBE": -27.6, "spread": 3.5}, "400 °C": {"r²SCAN": -11.2, "PBEsol": -9.4, "RPBE": -9.3, "spread": 1.9}}, "host_settled_in_another_run_by_eV": {"r²SCAN": 0.73}, "in_r²SCAN": {"start's_distance_from_the_void_Å": 1.9, "at_the_start": {"neighbours": {"C": {"count": 1, "shortest_Å": 2.15, "mean_Å": 2.15}, "W": {"count": 8, "shortest_Å": 2.59, "mean_Å": 2.77}}, "charge_e": -0.25, "volume_Å³": 15.2, "moment_μB": 0.0, "atoms_near": "C 1.84 0.52 0.98; W 2.37 -0.95 -0.44; W -1.99 1.35 1.12; W -2.12 -0.10 -1.60; W -0.58 2.15 -1.53; W -1.11 -2.34 0.89; C 0.98 -2.55 0.42; C -1.79 -0.43 2.12; W 1.01 -0.15 -2.63; W 0.80 2.10 1.88; C -0.66 2.91 0.39; W 0.06 -2.70 -1.45; C -0.90 0.51 -3.31"}, "host_atoms_displaced_over_1_Å_at_the_start": {"C": 1, "W": 1}, "rise_in_the_cell's_pressure_on_insertion_GPa": 2.83, "estimated_change_at_a_relaxed_volume_eV": {"solution_energy": -0.12, "barrier": 0.01}, "at_the_top": {"neighbours": {"C": {"count": 2, "shortest_Å": 2.09, "mean_Å": 2.09}, "W": {"count": 9, "shortest_Å": 2.61, "mean_Å": 2.86}}, "charge_e": -0.04, "volume_Å³": 14.3, "moment_μB": 0.0}, "moving_most_across_the_top": "W, 2.8 Å from the guest", "at_the_end": {"neighbours": {"C": {"count": 3, "shortest_Å": 2.05, "mean_Å": 2.22}, "W": {"count": 8, "shortest_Å": 2.66, "mean_Å": 2.89}}, "charge_e": 0.12, "volume_Å³": 14.2, "moment_μB": 0.0}, "jump_Å": 3.25, "neighbours_left_behind": 6, "other_atoms_that_moved_over_1_Å": ["W 2.4", "W 1.9"], "band": [[0.0, 0.0], [0.6, 1.12], [1.5, 1.07], [1.8, 1.49], [1.5, 1.29], [1.7, 1.46], [1.7, 0.92], [1.8, 1.37], [2.2, 2.12], [2.8, 3.25], [3.2, 2.01]], "other_bands'_tops_eV": ["4.85 (unfinished)", "5.20 (unfinished)"], "moved_with_spin": false, "rise_in_the_cell's_pressure_from_start_to_top_GPa": -0.18}}, {"cell": 2, "solution_energy_eV": {"PBEsol": 1.98, "RPBE": 2.28}, "barrier_eV": {"PBEsol": 4.5, "RPBE": 4.21}, "top_over_the_element_eV": {"PBEsol": 6.48, "RPBE": 6.49}, "end_over_start_eV": {"PBEsol": 2.42, "RPBE": 2.16}, "log10_of_the_hop's_rate_per_s": {"100 °C": {"r²SCAN": -46.0, "PBEsol": -47.9, "RPBE": -44.0, "spread": 3.9}, "400 °C": {"r²SCAN": -19.5, "PBEsol": -20.6, "RPBE": -18.4, "spread": 2.2}}, "in_r²SCAN": {"start's_distance_from_the_void_Å": 1.5, "at_the_start": {"neighbours": {"C": {"count": 1, "shortest_Å": 2.55, "mean_Å": 2.55}, "W": {"count": 10, "shortest_Å": 2.67, "mean_Å": 2.9}}, "charge_e": -0.41, "volume_Å³": 16.2, "moment_μB": 0.0, "atoms_near": "C -0.69 -1.59 1.87; W -1.19 -2.21 -0.90; W 2.18 1.15 -1.06; W -0.12 2.64 0.46; W 0.75 -1.13 -2.42; W -0.44 0.39 2.73; W 2.01 -1.99 -0.05; C -2.06 1.94 -0.17; W -2.54 -0.85 1.19; W -2.47 0.61 -1.64; W 1.91 1.77 1.70; C 2.39 -1.13 1.87; C 0.71 2.88 -1.55; W -0.07 1.62 -3.06; C 0.73 -3.08 -1.40; C -3.17 -1.31 -0.73"}, "host_atoms_displaced_over_1_Å_at_the_start": {"C": 2, "W": 1}, "rise_in_the_cell's_pressure_on_insertion_GPa": 3.22, "estimated_change_at_a_relaxed_volume_eV": {"solution_energy": -0.14, "barrier": -0.2}, "at_the_top": {"neighbours": {"C": {"count": 1, "shortest_Å": 2.58, "mean_Å": 2.58}, "W": {"count": 8, "shortest_Å": 2.46, "mean_Å": 2.76}}, "charge_e": -0.55, "volume_Å³": 16.4, "moment_μB": 0.0}, "moving_most_across_the_top": "the guest", "at_the_end": {"neighbours": {"C": {"count": 3, "shortest_Å": 2.31, "mean_Å": 2.4}, "W": {"count": 10, "shortest_Å": 2.62, "mean_Å": 2.87}}, "charge_e": -0.25, "volume_Å³": 14.7, "moment_μB": 0.0}, "jump_Å": 3.53, "neighbours_left_behind": 8, "other_atoms_that_moved_over_1_Å": ["C 2.7", "W 1.8", "W 1.4"], "band": [[0.0, 0.0], [0.1, 0.63], [0.1, 1.27], [0.3, 2.11], [0.5, 2.76], [1.3, 3.96], [1.9, 4.32], [2.6, 3.89], [3.2, 3.16], [3.4, 2.67], [3.5, 2.31]], "other_bands'_tops_eV": ["4.77 (unfinished)", "4.85 (unfinished)", "4.87 (unfinished)", "4.92 (unfinished)", "4.99 (unfinished)", "5.43 (unfinished)"], "moved_with_spin": false, "rise_in_the_cell's_pressure_from_start_to_top_GPa": 1.77}}, {"cell": 2, "took_the_site_of_a_host_atom": "C", "solution_energy_eV": {"r²SCAN": 1.7, "PBEsol": 1.43, "RPBE": 1.71}, "barrier_eV": {"r²SCAN": 2.41, "PBEsol": 2.59}, "top_over_the_element_eV": {"r²SCAN": 4.11, "PBEsol": 4.02, "RPBE": 4.01}, "end_over_start_eV": {"r²SCAN": 2.25, "PBEsol": 2.5, "RPBE": 2.25}, "log10_of_the_hop's_rate_per_s": {"100 °C": {"r²SCAN": -19.7, "PBEsol": -22.1, "RPBE": -18.2, "spread": 3.9}, "400 °C": {"r²SCAN": -4.9, "PBEsol": -6.2, "RPBE": -4.1, "spread": 2.1}}, "in_r²SCAN": {"start's_distance_from_the_void_Å": 1.1, "at_the_start": {"neighbours": {"C": {"count": 2, "shortest_Å": 2.3, "mean_Å": 2.4}, "W": {"count": 10, "shortest_Å": 2.61, "mean_Å": 2.87}}, "charge_e": -0.3, "volume_Å³": 15.2, "moment_μB": 0.0, "atoms_near": "C 2.11 -0.42 0.81; C -1.76 1.18 1.32; W -2.45 0.60 -0.65; W 1.13 1.13 2.15; W 1.81 -1.39 -1.47; W -1.01 -0.84 -2.44; W 2.48 1.28 -0.42; W -1.89 -0.95 1.89; W 1.16 -2.06 1.62; W 0.09 1.91 -2.34; C -2.41 -1.56 -0.99; W -0.55 -2.91 -0.72; C 0.77 -0.05 -2.96; C 1.40 2.67 0.67; C -0.83 -2.87 1.45; W -1.15 3.09 0.51"}, "host_atoms_displaced_over_1_Å_at_the_start": {"C": 2, "W": 1}, "rise_in_the_cell's_pressure_on_insertion_GPa": 3.39, "estimated_change_at_a_relaxed_volume_eV": {"solution_energy": -0.15, "barrier": -0.16}, "at_the_top": {"neighbours": {"C": {"count": 3, "shortest_Å": 2.31, "mean_Å": 2.41}, "W": {"count": 9, "shortest_Å": 2.73, "mean_Å": 2.96}}, "charge_e": -0.06, "volume_Å³": 16.2, "moment_μB": 0.0, "atoms_near": "C 1.65 -0.98 -1.29; C -2.23 0.61 -0.42; C 1.00 2.23 -0.76; W -1.81 1.39 1.50; W 0.95 -2.57 -0.19; W 1.70 1.78 1.31; W -0.63 -1.82 2.06; W -2.51 -1.41 0.19; W 1.83 0.93 -2.10; W 2.93 -0.23 0.20; W -1.75 2.49 -1.26; C -1.21 -3.13 -0.05; C 0.95 0.92 3.14; W 1.93 -0.76 2.78"}, "moving_most_across_the_top": "C, 3.4 Å from the guest", "at_the_end": {"neighbours": {"C": {"count": 2, "shortest_Å": 2.33, "mean_Å": 2.35}, "W": {"count": 9, "shortest_Å": 2.7, "mean_Å": 2.92}}, "charge_e": -0.11, "volume_Å³": 16.2, "moment_μB": 0.0}, "jump_Å": 2.06, "neighbours_left_behind": 5, "other_atoms_that_moved_over_1_Å": ["C 2.0", "W 1.9", "C 1.4"], "band": [[0.0, 0.0], [0.1, 0.29], [0.4, 0.8], [0.4, 0.71], [0.3, 0.63], [0.3, 0.44], [0.7, 0.67], [1.6, 1.01], [1.9, 2.37], [1.9, 2.19], [2.1, 2.26]], "band's_warnings": ["neb_end_point"], "other_bands'_tops_eV": ["3.01 (unfinished)", "3.71 (unfinished)", "4.34 (unfinished)", "5.59 (unfinished)"], "moved_with_spin": false, "rise_in_the_cell's_pressure_from_start_to_top_GPa": 1.4}}, {"cell": 3, "solution_energy_eV": {"r²SCAN": 2.13, "PBEsol": 1.84, "RPBE": 2.1}, "barrier_eV": {"r²SCAN": 1.48, "PBEsol": 1.64, "RPBE": 1.39}, "top_over_the_element_eV": {"r²SCAN": 3.62, "PBEsol": 3.48, "RPBE": 3.5}, "end_over_start_eV": {"PBEsol": 1.41, "RPBE": 1.14}, "log10_of_the_hop's_rate_per_s": {"100 °C": {"r²SCAN": -7.1, "PBEsol": -9.2, "RPBE": -5.9, "spread": 3.3}, "400 °C": {"r²SCAN": 2.1, "PBEsol": 0.9, "RPBE": 2.7, "spread": 1.8}}, "in_r²SCAN": {"start's_distance_from_the_void_Å": 0.1, "at_the_start": {"neighbours": {"C": {"count": 2, "shortest_Å": 2.15, "mean_Å": 2.17}, "W": {"count": 9, "shortest_Å": 2.62, "mean_Å": 2.87}}, "charge_e": -0.22, "volume_Å³": 14.7, "moment_μB": 0.0, "atoms_near": "C 0.85 0.53 -1.90; C 1.28 0.91 1.53; W -2.10 0.57 1.46; W 0.45 -1.61 -2.02; W 0.15 -1.02 2.42; W -1.31 0.98 -2.10; W 2.51 -0.75 0.86; W -1.56 -2.29 0.49; C -1.68 2.29 0.36; W 0.07 2.62 1.44; C -1.59 -2.14 -1.52; W 1.10 2.60 -1.73; W 2.92 0.14 -1.71"}, "host_atoms_displaced_over_1_Å_at_the_start": {}, "rise_in_the_cell's_pressure_on_insertion_GPa": 3.52, "estimated_change_at_a_relaxed_volume_eV": {"solution_energy": -0.17, "barrier": -0.18}, "at_the_top": {"neighbours": {"C": {"count": 2, "shortest_Å": 2.5, "mean_Å": 2.54}, "W": {"count": 9, "shortest_Å": 2.49, "mean_Å": 2.86}}, "charge_e": -0.33, "volume_Å³": 15.9, "moment_μB": 0.0}, "moving_most_across_the_top": "C, 3.7 Å from the guest", "at_the_end": {"neighbours": {"C": {"count": 1, "shortest_Å": 2.51, "mean_Å": 2.51}, "W": {"count": 9, "shortest_Å": 2.52, "mean_Å": 2.86}}, "charge_e": -0.31, "volume_Å³": 16.0, "moment_μB": 0.0}, "jump_Å": 2.6, "neighbours_left_behind": 7, "other_atoms_that_moved_over_1_Å": ["W 1.3", "W 1.2", "C 1.2"], "band": [[0.0, 0.0], [0.0, 0.89], [0.0, 0.45], [0.1, 0.44], [0.1, 0.55], [0.2, 1.07], [0.3, 1.03], [0.8, 1.01], [1.9, 1.41], [2.4, 1.61], [2.6, 1.27]], "other_bands'_tops_eV": ["1.71", "2.11", "2.17", "2.17", "3.43 (unfinished)"], "moved_with_spin": false, "rise_in_the_cell's_pressure_from_start_to_top_GPa": 1.5}}, {"cell": 3, "solution_energy_eV": {"r²SCAN": 2.75, "PBEsol": 2.68, "RPBE": 2.76}, "barrier_eV": {"r²SCAN": 0.89, "PBEsol": 0.83, "RPBE": 0.85}, "top_over_the_element_eV": {"r²SCAN": 3.64, "PBEsol": 3.51, "RPBE": 3.62}, "end_over_start_eV": {"r²SCAN": 0.11, "PBEsol": 0.09, "RPBE": 0.06}, "log10_of_the_hop's_rate_per_s": {"100 °C": {"r²SCAN": 0.9, "PBEsol": 1.7, "RPBE": 1.4, "spread": 0.8}, "400 °C": {"r²SCAN": 6.5, "PBEsol": 6.9, "RPBE": 6.8, "spread": 0.4}}, "in_r²SCAN": {"start's_distance_from_the_void_Å": 1.3, "at_the_start": {"neighbours": {"C": {"count": 1, "shortest_Å": 2.61, "mean_Å": 2.61}, "W": {"count": 11, "shortest_Å": 2.57, "mean_Å": 2.88}}, "charge_e": -0.5, "volume_Å³": 15.6, "moment_μB": 0.0, "atoms_near": "W -1.39 0.92 -1.96; W 1.39 -2.16 0.22; C 1.80 1.53 1.11; W -0.71 -1.65 2.02; W -0.08 1.88 1.93; W -2.56 0.91 0.68; W 1.29 2.41 -0.74; W 1.69 0.26 -2.27; C 1.63 -1.79 -1.82; W 1.75 -0.20 2.47; W -0.41 -1.84 -2.42; C -2.74 -1.16 1.23; W -2.61 -1.82 -0.72; W 3.29 0.34 0.30"}, "host_atoms_displaced_over_1_Å_at_the_start": {"C": 1, "W": 3}, "rise_in_the_cell's_pressure_on_insertion_GPa": 3.92, "estimated_change_at_a_relaxed_volume_eV": {"solution_energy": -0.21, "barrier": 0.02}, "at_the_top": {"neighbours": {"C": {"count": 2, "shortest_Å": 2.26, "mean_Å": 2.32}, "W": {"count": 10, "shortest_Å": 2.69, "mean_Å": 2.94}}, "charge_e": -0.05, "volume_Å³": 15.1, "moment_μB": 0.0}, "moving_most_across_the_top": "W, 4.5 Å from the guest", "at_the_end": {"neighbours": {"C": {"count": 2, "shortest_Å": 2.21, "mean_Å": 2.33}, "W": {"count": 13, "shortest_Å": 2.75, "mean_Å": 3.1}}, "charge_e": 0.01, "volume_Å³": 15.4, "moment_μB": 0.0}, "jump_Å": 2.72, "neighbours_left_behind": 6, "other_atoms_that_moved_over_1_Å": ["W 3.2", "C 2.1", "C 1.6", "W 1.6"], "band": [[0.0, 0.0], [0.3, 0.52], [0.8, 1.15], [1.3, 0.93], [1.6, 0.92], [1.4, 0.62], [1.4, 0.68], [2.0, 1.09], [2.2], [2.4, 0.83], [2.7, 0.29]], "other_bands'_tops_eV": ["1.52 (unfinished)", "4.47 (unfinished)", "5.76 (unfinished)", "6.29 (unfinished)"], "moved_with_spin": false, "rise_in_the_cell's_pressure_from_start_to_top_GPa": -0.15}}], "run_times": ["a search for paths on the learned potential PET-MAD-S 1.6 (109 atoms): 6,946 s on 16 vCPUs (AMD EPYC).", "r²SCAN relaxations and elastic bands in our DFT code, for a guest in a void, 6 runs (109 atoms): 37 to 81 s each on one H200.", "searches for saddles and their ends with a learned potential, and not DFT, 9 runs (109 atoms): 13 to 94 s each on one shared H100.", "r²SCAN relaxations and elastic bands in our DFT code, for a guest in a void, 14 runs (109 atoms): 18 to 120 s each on one H100.", "a search for paths on the learned potential PET-MAD-S 1.6, 3 runs (109 atoms): 1,293 to 2,337 s each on 4 vCPUs (AMD EPYC).", "r²SCAN relaxations and elastic bands in our DFT code, for a guest in a void, 3 runs (109 atoms): 1,052 to 1,364 s each on 16 vCPUs (Intel Xeon, Intel Xeon 6975P-C).", "searches for lower electronic states, and single points in r²SCAN, PBEsol and RPBE, in our DFT code, 6 runs (108 to 109 atoms): 31 to 100 s each on one H100.", "searches for lower electronic states, and single points in r²SCAN, PBEsol and RPBE, in our DFT code (109 atoms): 2,717 s on 16 vCPUs (Intel Xeon).", "r²SCAN relaxation of an element's crystal in our DFT code (1 atoms): 8 s on 8 vCPUs (AMD EPYC).", "PBEsol relaxation of an element's crystal in our DFT code (1 atoms): 6 s on 8 vCPUs (AMD EPYC).", "RPBE relaxation of an element's crystal in our DFT code (1 atoms): 7 s on 8 vCPUs (AMD EPYC).", "searches for lower electronic states, and single points in r²SCAN, PBEsol and RPBE, in our DFT code, 3 runs (108 atoms): 27 to 38 s each on one H200."]}